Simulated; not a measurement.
{"formula": "ZrIr4Zn2Ge", "space_group": "P4/mmm", "property": "band gap", "method": {"name": "HSE06, without phonons or spin–orbit coupling", "program": "dft", "known_error": "In our tests HSE06 closed several narrow gaps, of up to 0.3 eV, and an optical one of 0.75 eV. A zero can also be false where the real crystal has a lower symmetry."}, "values": {"band_gap_eV": 0.0, "band_gap_with_spin_orbit_eV": null}, "structure": {"cell": {"a": 4.19, "c": 6.676}, "sites": [["Zr", "1a", 0, 0, 0], ["Ir", "4i", 0, 0.5, 0.2705], ["Zn", "1b", 0, 0, 0.5], ["Zn", "1c", 0.5, 0.5, 0], ["Ge", "1d", 0.5, 0.5, 0.5]], "relaxed_in": "r²SCAN", "starting_structure": "a calculated one from the Open Quantum Materials Database"}, "ground_state": {"method": "r²SCAN", "program": "dft", "energy_above_hull_meV_per_atom": 39, "band_gap_eV": 0.0, "band_gap_with_spin_orbit_eV": 0.0, "magnetic_order": "none"}, "notes_on_the_results": {"notes": ["HSE06 with spin–orbit coupling wasn't run, since so plain a metal would have no gap with it either."]}, "run_times": {"this_property": ["HSE06 single point with band energies (8 atoms, 128 k-points, bands at 4 k-points): 18 s on 16 vCPUs (AMD EPYC)."]}}